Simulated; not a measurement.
{"formula": "LaTaO4", "space_group": "Cmc2_1", "property": "point defect", "of": {"defect": "Mg on La's site"}, "method": {"name": "r²SCAN supercell at one k-point, searched from several starting structures in PBEsol, corrected for its size, and set against HSE06's band edges", "program": "VASP 6.6.1, with our DFT code for the band edges and the permittivity, and pydefect 0.10.1 for the correction", "known_error": "Twenty-four acceptors' levels were 0.26 eV from measured ones on average, and mostly too deep; formation energies were 0.5 eV off for Schottky and Frenkel pairs, nearly all in halides, and a like calculation of neutral oxygen vacancies was 0.8 eV off."}, "notes": ["Charges from +3 to −1 were calculated, in a supercell of 60 atoms whose images lie 9.5 Å apart. There, at one mean-value k-point, away from Γ, VASP relaxed 28 defect structures with PBEsol, and then, with r²SCAN, the best at each charge that the defect held. A relaxation stops, often at its first step in the second functional, once it is predicted to gain under 4 meV more in the first or 8 meV in the second, and that gain is counted. One that runs out of steps may have up to 50 meV left. The size correction (after Kumagai and Oba) uses a static permittivity of 27 to 67 by axis.", "The band edges are HSE06's, by our DFT code, 4.9 eV apart. Aligned by the mean electrostatic potential, HSE06's valence-band top lies 0.69 eV below r²SCAN's, and its conduction-band bottom 0.35 eV above r²SCAN's, whose gap is 3.87 eV with the supercell's settings. These values leave out spin–orbit coupling, which narrows the ground state's gap by 0.05 eV. Unless it is said below, a deep level stays put while those edges move, so its depth changes by that edge's shift.", "The remaining notes are on the crystal's structure and ground state.", "In a wide-gap oxide of Ti, V, Nb, Ta, Mo or W, the gap in r²SCAN is typically 0 to 15% below the measured edge of absorption, by our tests."], "caution": "Some of these results are doubtful; see the notes after them.", "values": {"stable_charges": null, "transition_levels": null, "formation_energy_with_fermi_level_at_valence_band_top_eV": null, "formation_energy_with_fermi_level_in_mid_gap_eV": null}, "structure": {"cell": {"a": 3.952, "b": 14.707, "c": 5.649}, "sites": [["La", "4a", 0, 0.1712, 0], ["Ta", "4a", 0, 0.4148, 0.0473], ["O", "4a", 0, 0.0865, 0.5801], ["O", "4a", 0, 0.301, 0.2536], ["O", "4a", 0, 0.3367, 0.7804], ["O", "4a", 0, 0.4692, 0.3901]], "relaxed_in": "r²SCAN", "starting_structure": "a measured one from the Crystallography Open Database"}, "ground_state": {"method": "r²SCAN", "program": "our DFT code", "energy_above_hull_meV_per_atom": 0, "magnetic_order": "none"}, "notes_on_the_results": {"notes": ["The perfect crystal gains by a distortion that a defect or a carrier set off in another calculation, so it is probably unstable at 0 K, and these numbers are for the undistorted form.", "The defect's levels aren't settled, since at a charge of +3 and +2 the whole cell rearranged. Started from the same rearrangement, the perfect supercell gains nothing that matters in PBEsol, so the rearrangement is the defect's own, and reaches too far for this cell.", "The study goes on without counting those runs of the defect, so none of the numbers below is settled. As the Fermi level rises through the gap, the defect's charge goes from +2 to −1. (+2/−1) lies 1.06 eV above the valence-band top and 3.86 eV below the conduction-band bottom. It takes more than one electron at once, but there the charge +1 lies 0.06 eV higher and 0 lies 0.00 eV higher with its hole self-trapped (and its self-interaction taken out), so near that a negative U isn't shown. A missing state could only deepen the acceptor level.", "At a charge of −1, it has 4 O at 2.01 to 2.16 Å, where La had 7 O at 2.39 to 2.73 Å (of which 3 O are now 2.74 to 3.24 Å away), and lies 0.7 Å off the site. At a charge of +2, with one unpaired electron and 85% of the atoms' spin on two O, it has 6 O at 2.00 to 2.65 Å, where La had 7 O at 2.39 to 2.73 Å (of which 1 O is now 3.00 Å away), and lies 0.7 Å off the site, and one O atom has moved 1.1 Å off its site.", "Formation energy, not settled: 1.02 eV with the Fermi level in mid-gap (0.30 eV at the valence-band top and −1.44 eV at the conduction-band bottom), under the conditions of growth that favour the defect most, with chemical potentials, counted from the elements at 0 K, of −4.99 eV for Mg and −8.39 eV for La, in equilibrium with O₂ gas at 1000 K and 1 bar, solid Mg₄Ta₂O₉ from the Materials Project and solid MgTa₂O₆ from the Materials Project. Where the energy is below zero, the defect would form until it had moved the Fermi level.", "At a charge of 0 the defect can capture an electron from the conduction-band bottom, which frees 3.86 eV. Its luminescence isn't settled, since its levels aren't, so these numbers are only for information. The atoms then move, by 8.6 amu^½ Å in mass-weighted distance, and give 1.52 eV to phonons, so the emission peaks at 2.33 eV. Of that relaxation, 0.40 eV is the correction for the cell's size, mostly for the ions' polarisation beyond it. The motion and its forces are only those within the cell. By the forces that set off that motion, the phonons' mean energy is 47 meV, and so the Huang–Rhys factor is 33. That makes the band 0.63 eV wide at half its height in the cold, and 0.74 eV at 300 K. The two states' parabolas cross 0.89 eV up, which is the classical barrier to capture without light. Any error in HSE06's gap passes into these energies. This capture is at the level (0/−1), 1.05 eV above the valence-band top and 3.86 eV below the conduction-band bottom. That isn't among the levels above, since the state at a charge of 0 misses being stable by 0.00 eV where it comes nearest. In that state the hole traps itself. 73% of its orbital is on one O, with 10% on another O nearby. The first O's bond to Ta, of 1.86 Å, lengthens by 0.19 Å, and its 2 bonds to La, of 2.52 to 2.67 Å, lengthen by between 0.19 and 0.88 Å. The O moves 0.63 Å relative to those neighbours.", "At a charge of +3, +2 and +1 at least one starting structure didn't settle, or rearranged the whole cell, and is left out.", "These further numbers aren't settled. States at a charge of +3 and +2 aren't counted, since the whole cell rearranged. If they are counted, then by r²SCAN's own states, at +3, +2, +1 and −1, without the trapped one, (+3/+2) lies 0.74 eV above the valence-band top, and (+2/−1) lies 1.15 eV above the valence-band top.", "Places off the site weren't searched at a charge of −1, and so small an ion may lie lower at one. Only the nearest neighbours are listed, so longer bonds may be left out.", "Another form of this crystal is 5 meV per atom lower, so this one may be unstable to a distortion that this supercell can't hold."]}, "run_times": {"this_property": ["Our DFT code, HSE06 single point with band energies (12 atoms, 36 k-points, bands at 6 k-points): 65 s on 16 vCPUs (AMD EPYC).", "Our DFT code, r²SCAN single point with band energies (12 atoms, 135 k-points, bands at 4 k-points): 10 s on 4 vCPUs (AMD EPYC).", "Our DFT code, r²SCAN DFPT Γ-point phonons, permittivity and Born charges with their ground state (12 atoms, 48 k-points, further k-points of its own for the field's response): 23 s on 16 vCPUs (AMD EPYC).", "pydefect, finite-size charge corrections, 41 runs: 2 to 4 s each on 4 vCPUs, summing to 1.9 min.", "Its runs, timed or not, include those on the perfect crystal, and any on an element, but not those behind its hull of competing phases."]}}